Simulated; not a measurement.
{"formula": "WO2Cl2", "space_group": "Pmc2_1", "property": "point defect", "of": {"defect": "O vacancy", "site": ["O", "2a", 0, 0.0071, 0.2308]}, "method": {"name": "HSE06 supercell at one k-point, with the atoms held where r²SCAN+rVV10 left them after a search in PBEsol, and corrected for its size", "program": "VASP 6.6.1, with our DFT code for the band gap and the permittivities, and pydefect 0.10.1 for the correction", "known_error": "Seven anion vacancies' levels were 0.5 eV from measured ones on average."}, "notes": ["Charges from +2 to −2 were calculated, in a supercell of 50 atoms whose images lie 10.9 Å apart. There, at one mean-value k-point, away from Γ, VASP relaxed 15 defect structures with PBEsol, and then, with r²SCAN+rVV10, the best at each charge that the defect held. A relaxation stops, often at its first step in the second functional, once it is predicted to gain under 4 meV more in the first or 8 meV in the second, and that gain is counted. One that runs out of steps may have up to 50 meV left. The size correction (after Kumagai and Oba) uses a static permittivity of 3.9 to 8.9 by axis. Of two sites it is on the one that is lowest at a charge of +2, by 0.05 eV in PBEsol. Its other charges were started only there, and on another site its levels may differ.", "Only the nearest neighbours are listed, so longer bonds may be left out.", "In such a compound of W, HSE06's gap may be too wide as well as too narrow, and the levels' depths err with it.", "The remaining notes are on the crystal's structure and ground state.", "The gap in r²SCAN+rVV10 is typically 20 to 30% too narrow, by our tests."], "caution": "Some of these results are doubtful; see the notes after them.", "values": {"host_band_gap_eV": 3.2, "stable_charges": [2, 1, 0], "further_charges_may_be_stable": true, "transition_levels": [{"charges": "+2/+1", "above_valence_band_eV": 2.01, "below_conduction_band_eV": 1.18}, {"charges": "+1/0", "above_valence_band_eV": null, "below_conduction_band_eV": null}]}, "structure": {"cell": {"a": 7.978, "b": 3.865, "c": 7.623}, "sites": [["W", "2a", 0, 0.0554, 0], ["O", "2a", 0, 0.0071, 0.2308], ["O", "2a", 0, 0.4925, 0.483], ["Cl", "4c", 0.2838, 0.0165, 0.4664]], "relaxed_in": "r²SCAN+rVV10", "starting_structure": "a calculated one from the Materials Project"}, "ground_state": {"method": "r²SCAN+rVV10", "program": "our DFT code", "energy_above_hull_meV_per_atom": 17, "magnetic_order": "none"}, "notes_on_the_results": {"notes": ["VASP then ran HSE06 on two of the defect's structures and on the perfect cell, with the atoms held. Those are the states that were stable in r²SCAN or might become so, and the hybrid hasn't tested any other charge. The valence-band top is the perfect cell's highest level, moved by r²SCAN's step from its k-point to the true top, and the gap of 3.2 eV is HSE06's by our DFT code. These values leave out spin–orbit coupling, which narrows the ground state's gap by 0.07 eV.", "As the Fermi level rises through the gap, the defect's charge goes from +2 to +1, then 0. (+2/+1) lies 2.01 eV above the valence-band top and 1.18 eV below the conduction-band bottom. (+1/0) isn't settled: at a charge of 0, a further electron may well be held like the one before it, but this method can't show by how much. It isn't known whether the defect can turn negative.", "Counting from the valence-band top, the study from r²SCAN+rVV10's energies, in the same gap, has (+2/+1) at 1.74 eV; (+1/0) not settled. That study's energy at a charge of +1 isn't plain r²SCAN's, whose self-interaction tends to spread a carrier. The trapped electron's energy is taken from its orbital, as calculated in the same structure without that carrier. Not all of that study's levels are settled.", "At a charge of +2, one Cl atom nearby moves 1.6 Å towards the site, and then has 2 W at 2.38 to 2.86 Å and 1 O at 2.85 Å, while one other Cl atom moves 1.5 Å towards the site. At a charge of +1, with one unpaired electron and 44% of the atoms' spin on one W, one Cl atom nearby moves 1.6 Å towards the site, and then has 2 W at 2.37 to 2.87 Å and 1 O at 2.84 Å, while one other Cl atom moves 1.4 Å towards the site.", "At a charge of +2, HSE06 leaves a force of 0.8 eV/Å, net of any in the perfect cell, on an atom, so that state might gain up to some tenths of an eV by relaxing. With self-interaction taken out, the study in r²SCAN traps an electron 1.45 eV from the conduction-band bottom, at a charge of +1. Methods can differ by half an eV or more on such a carrier, even on one structure.", "The remaining notes are on the crystal's structure and ground state.", "The crystal lies 17 meV per atom above another structure of this formula, one from our own calculations in space group Cc."]}, "run_times": {"this_property": ["Our DFT code, r²SCAN single point, 2 runs (10 atoms): 11 s (40 k-points) and 18 s (160 k-points) on 4 vCPUs (AMD EPYC).", "Our DFT code, r²SCAN single point with band energies, 2 runs (10 atoms, 40 k-points): 12 s (bands at 20 k-points) and 24 s (bands at 69 k-points) on 4 vCPUs (AMD EPYC).", "Our DFT code, HSE06 single point with band energies (10 atoms, 54 k-points, bands at 4 k-points): 63 s on 16 vCPUs (AMD EPYC).", "Our DFT code, r²SCAN single point with band energies (10 atoms, 108 k-points, bands at 4 k-points): 10 s on 4 vCPUs (AMD EPYC).", "Our DFT code, r²SCAN DFPT Γ-point phonons, permittivity and Born charges with their ground state (10 atoms, 72 k-points, further k-points of its own for the field's response): 33 s on 16 vCPUs (AMD EPYC).", "pydefect, finite-size charge corrections, 22 runs: 2 to 5 s each on 4 vCPUs, summing to 60 s.", "Its runs, timed or not, include those on the perfect crystal, and the semilocal search for the defect's structures."]}}